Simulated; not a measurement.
{"step": "Al(CH3CH(CH2)CH3)I2* → AlI2* + CH3CH(CH2)CH3*", "abbreviations": {"CH3CH(CH2)CH3": "isobutyl, C4H9"}, "face": "θ-CuAl₂(101)", "about": "Part of a network of reactions for the thermal atomic layer deposition of CuAl2 on itself. The slab was cut from the crystal at rev-vdW-DF2's lattice (a = 6.044, c = 4.870 Å), and is 6.3 Å thick, with its lowest 42% of atoms held and Al and Cu outermost. In rev-vdW-DF2 its surface energy is 20% above that of the lowest face that was tried, (001), at chemical potentials midway between those of the film's equilibria with its two neighbouring solids. In rev-vdW-DF2's tests of this slab with Cl, CO and an adatom, a finer k-mesh than the energies' moved an energy of adsorption by up to 0.03 eV (2.5%), a wider cell (where the site was the same) by 0.01 eV (1.1%), and more held layers by 0.11 eV (10.4%), where the percentages are of those energies' mean size. By rev-vdW-DF2's static energies this ending would take up more Al even at the film's Al-poor limit, so a lone fragment here binds to a face that would probably be partly covered. The film is taken to be this form of the crystal, though it may grow in another, or be amorphous.", "method": "Plane-wave PAW DFT in our DFT code. rev-vdW-DF2 made the structures and vibrations, from starts that learned potentials proposed, and r²SCAN+rVV10, optB88-vdW and RPBE are single points on those structures. optB88-vdW is close kin to rev-vdW-DF2, so their agreement shows little, and RPBE has no dispersion, so it binds large fragments too weakly. A star marks what is adsorbed. Each fragment is alone in its cell on a clean face, where a film that grows is crowded and rough. Energies are electronic, with no zero-point energy unless they say so. The slab is Al48Cu24, with its lowest 30 atoms held, in a cell of 1.41 nm² by 25 Å, with a dipole correction. Its k-mesh is 2×2 shifted for structures and 3×3 shifted for energies, which are extrapolated from a Gaussian smearing of 0.2 eV. Each energy had a search for lower electronic states. rev-vdW-DF2's also tested for a magnet, and the other methods have spin only where it found one. Wavenumbers are with the slab held still, so by the reduced mass the stretch of a bond to one of its atoms is too low, by up to about half where that atom is much the lighter. Reactants and products are each at their lowest found, and apart, from runs that aren't among those timed here. Free molecules and solids were relaxed in rev-vdW-DF2 too, in cells and meshes of their own, and each method has one cutoff for them and the slab. Atoms count as bonded within 1.22 times the sum of their covalent radii plus 0.1 Å, and hollows of different stacking aren't told apart.", "search": "The learned potential PET-MAD began 18 scans and 40 guesses with the bonds half made, and refined the lowest, which it also tried at 24 other places. Another learned potential climbed from 32 copies of the lowest tops. DFT tried 5 of the lowest paths, and a lower one may exist. Moves between sites and conformers are taken to be faster than the step. One calculator jumped between all these structures, which is the likely cause of any warning on its trajectory's energy.", "known_errors": ["Against 15 barriers of small molecules on Ru, Rh, Ir and NiAl, derived from measurements (three are those of functionals that match molecular beams, one of them RPBE), the mean absolute error was 0.41 eV (46% of the mean size) in rev-vdW-DF2, 0.50 (55%) in r²SCAN+rVV10, 0.35 (39%) in optB88-vdW and 0.16 (18%) in RPBE. On average rev-vdW-DF2 put the 7 from the gas 0.56 eV (77%) too low, the 5 splittings on the surface 0.29 eV (31%) too low and the 3 recombinations 0.28 eV (22%) too high. In rev-vdW-DF2, 29 differences between them of over 0.2 eV (0.87 on average) were 58% off, and 86% had the right sign. So rev-vdW-DF2 missed our pass mark (0.2 eV and 25%, with differences under 50% off and 85% right in sign). RPBE met it. Trends between faces are barely tested. No measured case had a halogen, a precursor or a large ligand, or was on Mo or a silicide.", "In all 26 whole reactions that were checked against tabulated enthalpies (of metal halides, carbonyls and RuO₄), all four methods put the way from the gaseous precursor to the film too far uphill, by a mean 1.6 to 1.9 eV a molecule (47% to 57% of the mean size). Their spread doesn't show this error, and how it's shared among the steps is unknown.", "A random 162 steps were searched again on PET-MAD alone, about three times as hard and from another seed. In rev-vdW-DF2 its top was over 0.1 eV lower (about 14% of a typical barrier) in 24, and that much higher in 11. Only 10 of the lower ones were converged saddles that lead to the products, and those were at most 0.5 eV lower.", "As a test of the program alone, VASP made r²SCAN+rVV10 single points on the same structures for 1099 steps of smaller fragments without spin. Its barriers differed from our DFT code's by a mean 0.004 eV (0.6% of their mean size), and by at most 0.03."], "outcome": "The top is a saddle that was converged on DFT's forces, with a negative curvature along its mode. DFT relaxations from its two sides gave the structures before and after it. Those could stop at 0.05 eV/Å, so either may be a shelf and no true minimum.", "top_above_the_reactants_eV": {"rev-vdW-DF2": 0.72, "r²SCAN+rVV10": 0.75, "optB88-vdW": 0.71, "RPBE": 0.86, "range": "0.15 eV, 20% of their mean size (0.04 eV without RPBE)"}, "top_above_the_free_molecule_eV": {"rev-vdW-DF2": -1.22, "r²SCAN+rVV10": -1.43, "optB88-vdW": -1.28, "RPBE": 0.2, "range": "1.63 eV, 158% of their mean size (0.21 eV without RPBE)", "signs": "differ, but only by RPBE's"}, "reaction_energy_eV": {"rev-vdW-DF2": 0.34, "r²SCAN+rVV10": 0.32, "optB88-vdW": 0.34, "RPBE": 0.12, "range": "0.22 eV, 79% of their mean size (0.02 eV without RPBE)", "signs": "agree"}, "rates": {"about": "By transition-state theory, at kT/h over the highest in free energy of the top and the two sides, with no tunnelling, diffusion or count of equivalent paths. Where two fragments meet, a constant is per site, and is to be multiplied by both coverages. The adsorbate's atoms vibrate harmonically on a rigid slab, with imaginary modes and those under 50 cm⁻¹ raised to that, which understates the entropy of what is loosely bound.", "°C": [200, 300, 400], "forward": {"rev-vdW-DF2_zero_point_change_to_the_top_eV": -0.03, "rev-vdW-DF2_prefactor_over_the_top_at_300_°C_per_s": "1.6e+12", "log10_rate_constant_per_s": {"rev-vdW-DF2": [4.9, 6.2, 7.1], "r²SCAN+rVV10": [4.6, 5.9, 6.9], "optB88-vdW": [4.9, 6.2, 7.1], "RPBE": [3.4, 5.0, 6.1], "range": [1.5, 1.2, 1.0], "range_without_RPBE": [0.3, 0.3, 0.2]}}, "backward": {"rev-vdW-DF2_zero_point_change_to_the_top_eV": -0.03, "rev-vdW-DF2_prefactor_over_the_top_at_300_°C_per_s": "1.1e+12", "log10_rate_constant_per_s": {"rev-vdW-DF2": [8.3, 9.0, 9.4], "r²SCAN+rVV10": [7.7, 8.5, 9.0], "optB88-vdW": [8.3, 9.0, 9.4], "RPBE": [4.5, 5.8, 6.8], "range": [3.8, 3.2, 2.6], "range_without_RPBE": [0.6, 0.5, 0.4]}}, "from_the_gas": {"about": "Of an ideal gas that is trapped at every collision, and then either leaves or takes this step, on 15 sites a nm².", "collisions_per_site_and_s_at_10_Pa": [4400.0, 4000.0, 3700.0], "log10_chance_per_collision": {"rev-vdW-DF2": [0.0, 0.0, 0.0], "r²SCAN+rVV10": [0.0, 0.0, 0.0], "optB88-vdW": [0.0, 0.0, 0.0], "RPBE": [-8.2, -7.7, -7.3], "range": [8.2, 7.7, 7.3], "range_without_RPBE": [0.0, 0.0, 0.0]}}}, "in_rev-vdW-DF2": {"apart": {"Al(CH3CH(CH2)CH3)I2*": "Al to 1 Cu; I to 1 Al (×2)", "AlI2*": "Al to 1 Al and 1 Cu; I to 1 Al", "CH3CH(CH2)CH3*": "C to 1 Al"}, "along_the_path": {"before": {"eV_against_the_top_on_the_structures_mesh": -0.55, "parting_Al1–C2_Å": 1.99, "bonded": "Al to 1 Al and 1 Cu; I to 1 Al (×2)"}, "top": {"eV_against_the_top_on_the_structures_mesh": 0.0, "parting_Al1–C2_Å": 2.12, "bonded": "Al to 1 Al and 1 Cu; C to 1 Al"}, "after": {"eV_against_the_top_on_the_structures_mesh": -0.41, "parting_Al1–C2_Å": 3.71, "bonded": "Al to 1 Al and 1 Cu; C to 1 Al"}}, "at_the_top": {"bonds_to_the_slab_Å": {"Al1–Cu(s)": [2.39], "Al1–Al(s)": [2.69], "C2–Al(s)": [2.42]}, "own_bonds_Å": {"Al1–C2": 2.12, "C2–C5": 1.54, "C5–C7": 1.53, "C5–C11": 1.52, "Al1–I15": 2.56, "Al1–I16": 2.6}, "bader_charge_e": -0.18, "bader_charges_e": {"Al1": 2.01, "C2": -0.83, "C5": 0.06, "C7": 0.02, "C11": 0.02, "I15": -0.7, "I16": -0.7}, "work_function_eV": {"clean": 4.6, "with_it": 4.67}, "d_band_centre_of_the_bonded_atoms_when_clean_eV": -3.3, "largest_move_of_a_slab_atom_Å": 0.11, "wavenumbers_cm-1": "84i 14 22 33 36 48 57 67 85 90 148 163 243 262 276 308 333 359 399 514 550 791 890 932 947 965 1051 1151 1156 1181 1258 1284 1347 1350 1371 1422 1431 1443 1446 2633 2817 2864 2923 2926 2987 2991 2997 2999", "structure_Å": "Al1 0.00 0.00 1.90; C2 1.58 -1.34 2.34; H3 1.44 -0.89 3.35; H4 2.58 -0.93 2.06; C5 1.68 -2.86 2.58; H6 1.95 -3.35 1.60; C7 2.83 -3.19 3.53; H8 2.96 -4.28 3.63; H9 3.78 -2.77 3.18; H10 2.63 -2.78 4.53; C11 0.37 -3.50 3.02; H12 0.50 -4.59 3.15; H13 -0.43 -3.34 2.29; H14 0.03 -3.08 3.98; I15 -2.20 -0.63 3.04; I16 0.99 2.21 2.83; Cu(s) -0.45 0.35 -0.42; Al(s) 1.23 -1.37 -0.06"}}, "notes": ["No barrier was sought between the gas and its adsorbed state."], "run_times": ["a search for a fragment's poses with the learned potential PET-MAD (88 atoms): 803 s on 16 vCPUs (Intel Xeon).", "a search for a step's saddles with the learned potential PET-MAD (88 atoms): 1,286 s on 16 vCPUs (AMD EPYC).", "rev-vdW-DF2 search for a saddle and its ends in our DFT code, with the learned potential PET-MAD choosing the steps, 2 runs (88 atoms): 302 to 762 s each on 16 vCPUs (AMD EPYC).", "rev-vdW-DF2 relaxation of a slab in our DFT code (72 atoms): 53 s on 16 vCPUs (Intel Xeon).", "rev-vdW-DF2 single point on a slab in our DFT code, with a search for lower electronic states, 3 runs (72 to 88 atoms): 18 to 405 s each on 16 vCPUs (AMD EPYC, Intel Xeon).", "r²SCAN+rVV10 single point on a slab in our DFT code, with a search for lower electronic states, 2 runs (72 to 88 atoms): 155 to 322 s each on 16 vCPUs (AMD EPYC, Intel Xeon).", "optB88-vdW single point on a slab in our DFT code, with a search for lower electronic states, 2 runs (72 to 88 atoms): 32 to 135 s each on 16 vCPUs (AMD EPYC, Intel Xeon).", "RPBE single point on a slab in our DFT code, with a search for lower electronic states, 2 runs (72 to 88 atoms): 27 to 40 s each on 16 vCPUs (AMD EPYC).", "searches for saddles and their ends with a learned potential, and not DFT (88 atoms): 40 s on one shared H100.", "rev-vdW-DF2 force constants of an adsorbate by finite differences in our DFT code, 3 runs (88 atoms): 517 to 576 s each on 16 vCPUs (AMD EPYC, Intel Xeon)."]}